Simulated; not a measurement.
{"series": "Exchange of hydroxide, oxide or water for L, with a charge of 0, to give W(VI) with 3 × L, at a net charge of 0", "what_changes": "the ligand L", "about": "These values are gathered from the members' own records, and the series may have further members that aren't given here. A pair of members is compared in the methods that have both. The methods disagree on it if two put it in opposite orders, each by more than any stated margin, and it's otherwise too close to tell if one is within that margin. Signs are counted likewise. A percentage is null where the mean size is within the margin. Agreement between methods doesn't show that they're right.", "quantities": [{"quantity": "log₁₀ K of exchange, with 12 outer waters", "methods_and_checks": ["Single points in def2-TZVPD and SMD water, with any CCSD(T) in a local approximation (DLPNO) and near its basis limit, on B3LYP-D4's structures and vibrations of the lowest forms that a learned potential proposed, at 25 °C. Any CCSD(T) has ωB97M-V's outer waters. All methods share their arrangements, which scatter by about 6 kJ/mol a solute, so small differences between members may be chance. We found too few measured constants of this sort to check it. As a rough guide, this is the check of our binding constants. Against 553 binding constants that were measured, or follow from measured constants, ωB97M-V's values with 12 outer waters were 2.5 powers of ten off on average (50% of their mean size), with a mean error of +1.8.", {"for": ["fluoride, as HF"], "about": "The local approximation can err more for a metal's oxo ions than for other species. On seven such reactions it was within 0.04 eV of canonical CCSD(T) for four, and off by 1.0, 2.2 and 2.3 powers of ten for the rest, the last being for HMnO₄'s pKa with no outer waters, which it puts at −2.0 against the canonical −4.3 (about 50% off)."}], "members": [{"member": "catecholate, as C₆H₆O₂", "note": "[WO(C₆H₄O₂)(C₆H₅O₂)(OH)] + C₆H₆O₂ ⇌ [WO(C₆H₄O₂)(C₆H₅O₂)₂] + H₂O.", "ωB97M-V": -5.0, "r²SCAN-D4": -4.9}, {"member": "fluoride, as HF", "note": "[WO₂F₂(H₂O)₂] + HF ⇌ [WOF₃(OH)(H₂O)] + H₂O.", "ωB97M-V": -0.2, "PBE0-D3(BJ)": -0.4, "r²SCAN-D4": -0.5}, {"member": "oxalate, as C₂H₂O₄", "note": "[WO₂(C₂HO₄)(C₂H₂O₄)(OH)(H₂O)] + C₂H₂O₄ ⇌ [WO₂(C₂HO₄)₂(C₂H₂O₄)(H₂O)] + H₂O. Its record lists a doubt.", "ωB97M-V": -1.9, "PBE0-D3(BJ)": -1.6, "r²SCAN-D4": -3.3}, {"member": "peroxide, as H₂O₂", "note": "[WO(O₂)₂(H₂O)₂] + H₂O₂ ⇌ [WO(H₂O₂)(O₂)₂(H₂O)] + H₂O. Its record lists a doubt.", "ωB97M-V": -3.1, "PBE0-D3(BJ)": -2.5, "r²SCAN-D4": -2.5}]}, {"quantity": "log₁₀ K of exchange, with no outer waters", "methods_and_checks": ["Single points in def2-TZVPD and SMD water, with any CCSD(T) in a local approximation (DLPNO) and near its basis limit, on B3LYP-D4's structures and vibrations of the lowest forms that a learned potential proposed, at 25 °C. Each species' form was chosen by ωB97M-V, allowing for outer waters, and so needn't be its lowest without them, or in another method. We found too few measured constants of this sort to check it. As a rough guide, this is the check of our binding constants. Against 553 binding constants that were measured, or follow from measured constants, ωB97M-V's values with no outer waters were 9.3 powers of ten off on average (185% of their mean size), with a mean error of +9.3.", {"for": ["fluoride, as HF"], "about": "The local approximation can err more for a metal's oxo ions than for other species. On seven such reactions it was within 0.04 eV of canonical CCSD(T) for four, and off by 1.0, 2.2 and 2.3 powers of ten for the rest, the last being for HMnO₄'s pKa with no outer waters, which it puts at −2.0 against the canonical −4.3 (about 50% off)."}], "members": [{"member": "catecholate, as C₆H₆O₂", "note": "[WO(C₆H₄O₂)(C₆H₅O₂)(OH)] + C₆H₆O₂ ⇌ [WO(C₆H₄O₂)(C₆H₅O₂)₂] + H₂O.", "ωB97M-V": -1.7, "PBE0-D3(BJ)": -1.0, "r²SCAN-D4": -1.3, "LC-ωPBE-D3(BJ)": -1.2}, {"member": "fluoride, as HF", "note": "[WO₂F₂(H₂O)₂] + HF ⇌ [WOF₃(OH)(H₂O)] + H₂O.", "ωB97M-V": 3.5, "PBE0-D3(BJ)": 3.3, "LC-ωPBE-D3(BJ)": 4.2}, {"member": "oxalate, as C₂H₂O₄", "note": "[WO₂(C₂HO₄)(C₂H₂O₄)(OH)(H₂O)] + C₂H₂O₄ ⇌ [WO₂(C₂HO₄)₂(C₂H₂O₄)(H₂O)] + H₂O. Its record lists a doubt.", "ωB97M-V": -3.7, "PBE0-D3(BJ)": -3.9, "r²SCAN-D4": -4.7, "LC-ωPBE-D3(BJ)": -3.6}, {"member": "peroxide, as H₂O₂", "note": "[WO(O₂)₂(H₂O)₂] + H₂O₂ ⇌ [WO(H₂O₂)(O₂)₂(H₂O)] + H₂O. Its record lists a doubt.", "ωB97M-V": -4.0, "PBE0-D3(BJ)": -3.5, "r²SCAN-D4": -3.5, "LC-ωPBE-D3(BJ)": -4.2}]}, {"quantity": "the product's shortest bond from the centre to that ligand, in Å", "methods_and_checks": ["B3LYP-D4 in C-PCM water, with no outer waters. Each species' form was chosen by ωB97M-V, allowing for outer waters, and so needn't be its lowest without them, or in another method."], "members": [{"member": "catecholate, as C₆H₆O₂", "note": "In [WO(C₆H₄O₂)(C₆H₅O₂)₂].", "B3LYP-D4": 1.893}, {"member": "fluoride, as HF", "note": "In [WOF₃(OH)(H₂O)].", "B3LYP-D4": 1.898}, {"member": "oxalate, as C₂H₂O₄", "note": "In [WO₂(C₂HO₄)₂(C₂H₂O₄)(H₂O)].", "B3LYP-D4": 1.985}, {"member": "peroxide, as H₂O₂", "note": "In [WO(H₂O₂)(O₂)₂(H₂O)].", "B3LYP-D4": 1.937}]}]}